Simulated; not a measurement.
{"formula": "U3Si", "space_group": "P4/mbm", "property": "relaxed structure and ground state", "method": {"name": "B3LYP", "program": "dft", "in_general": "The crystal is relaxed with density functional theory in a plane-wave PAW code, using B3LYP, a hybrid functional that was fitted to molecules, with a fifth of exact exchange, with spin. DFT starts from a learned potential's guess (PET-MAD or PET-OMat) where that lies near the starting structure, and from the starting structure too where the guess goes far. A few collinear magnetic orders are tried wherever a moment survives, and the relaxation keeps the starting symmetry unless such an order lowers it. All this is at 0 K, for perfectly ordered crystals, without zero-point energy, spin–orbit coupling, a Hubbard U or long-range dispersion forces. Here r²SCAN relaxes each crystal first and searches its magnetic orders. B3LYP then relaxes it again on a coarser k-mesh, and its energy is corrected to the usual mesh by the change that r²SCAN shows between the two. In HSE06, where we tested it, that leaves an error of about 2 meV per atom in an insulator, and up to 20 in a metal. Where both functionals give a crystal no moments and a gap of over 0.15 eV, and r²SCAN shows that the coarser mesh displaces its structure, that is corrected in the same way.", "caveats": ["Elemental U has several states of the f electrons in B3LYP, and we haven't checked that the lowest is found. So a formation energy is less sure than usual.", "The moments on uranium are the spins alone, without the orbital moment, which opposes the spin and is usually as large or larger. The real moments on uranium, and their order, may be quite different, and in many such metals they vanish."]}, "notes": ["The moments on uranium are the spins alone, without the orbital moment, which opposes the spin and is usually as large or larger. The real moments on uranium, and their order, may be quite different, and in many such metals they vanish.", "Uranium has no stable isotope, so this crystal is radioactive.", "B3LYP began from r²SCAN's result, and ran on a coarser k-mesh. Its energy is corrected to the usual mesh by the change that r²SCAN shows between the two, which in a metal leaves it uncertain by 5 to 20 meV per atom.", "Elemental U has several states of the f electrons in B3LYP, and we haven't checked that the lowest is found. So a formation energy is less sure than usual."], "caution": "Some of these results are doubtful; see the notes after them.", "values": {"volume_Å3_per_atom": 21.62, "density_g_per_cm3": 14.25, "formation_energy_eV_per_atom": -0.308, "band_gap_eV": 0.0, "magnetic_order": "ferrimagnetic", "net_spin_moment_μB_per_formula_unit": 1.6, "largest_atomic_spin_moment_μB": 1.63}, "structure": {"cell": {"a": 6.263, "c": 8.816}, "sites": [["U", "4f", 0, 0.5, 0.238], ["U", "4g", 0.2123, 0.7123, 0], ["U", "4h", 0.2805, 0.7805, 0.5], ["Si", "4e", 0, 0, 0.2483]], "relaxed_in": "B3LYP", "starting_structure": "a measured one from the Crystallography Open Database", "before_relaxation": {"space_group": "I4/mcm", "cell": {"a": 6.033, "c": 8.69}, "sites": [["U", "4b", 0, 0.5, 0.25], ["U", "8h", 0.226, 0.726, 0], ["Si", "4a", 0, 0, 0.25]]}}, "measured": ["Measured at an unlisted temperature, in space group I4/mcm: a = 6.033 Å and c = 8.690 Å (Kimmel and Nadiv, Acta Crystallographica B 31, 1351, 1975; COD 2106537). The relaxed volume is 9.3% larger. The relaxed crystal is less symmetric than the measured one: its cell's shape differs by strains of up to 1.5%, and its atoms are displaced by up to 0.12 Å. The measured crystal has half as many atoms in its primitive cell."], "notes_on_the_results": {"notes": ["Relaxed U₃Si: space group P4/mbm, 16 atoms in the primitive cell, 21.62 Å³ per atom, 14.25 g/cm³", "The crystal began in space group I4/mcm with 8 atoms in the primitive cell, and lost some of that symmetry.", "Neighbours: U1 has 8 U at 2.82 to 3.39 Å and 4 Si at 3.13 Å [cuboctahedron]. U2 has 8 U (2 at 2.82, 4 at 3.17 and 2 at 3.30 Å) and 4 Si at 3.13 Å. U3 has 8 U (2 at 3.02, 4 at 3.15 and 2 at 3.39 Å) and 4 Si at 3.15 Å. Si has 12 U (8 at 3.13 and 4 at 3.15 Å) [cuboctahedron].", "Formation energy: −0.308 eV per atom, from α-U (space group Cmcm) and Si (space group Fd-3m).", "Magnetism: ferrimagnetic, with a net moment of 1.60 μB per formula unit (μ₀M = 0.215 T). Spins are parallel out to 2.82 Å, and opposed in all of the U1–U3 pairs at 3.02 Å and in none of the U3–U3 pairs at 3.15 Å. The moments within atomic spheres, whose radii are about 0.4 of each atom's shortest bond and so grow with it, are U1 1.56, U2 1.39, U3 −1.63 μB. r²SCAN puts a state with other moments lower, but this is the lowest that B3LYP reached. In r²SCAN itself, the best order with opposed spins lies 4.0 meV per magnetic atom above parallel spins.", "A second start, with a U on the open shells, didn't converge in at least one of the states that were compared. So a lower state may have been missed, which can lie 0.2 eV per atom below this one.", "r²SCAN had relaxed the crystal to 19.06 Å³ per atom.", "Band gap (B3LYP): none, so it is a metal."]}, "run_times": {"this_calculation": ["r²SCAN single point, 20 runs: from 8 s (8 atoms, 108 k-points) to 5.2 min (8 atoms, 200 k-points, spin-polarised, light settings) on 4 vCPUs, summing to 31 min.", "r²SCAN single point, 5 runs (16 atoms, spin-polarised): from 38 s (100 k-points, light settings) to 2.0 min (300 k-points) on 16 vCPUs (AMD EPYC), summing to 5.9 min.", "r²SCAN relaxation, 3 runs (spin-polarised): from 85 s (8 atoms, 7×7×7 k-mesh, 7 steps) to 4.9 min (16 atoms, 300 k-points, 5 steps) on 16 vCPUs (AMD EPYC), summing to 8.0 min.", "B3LYP single point, 4 runs (spin-polarised): from 6.8 min (8 atoms, 108 k-points) to 23 min (16 atoms, 54 k-points) on 16 vCPUs, summing to 56 min.", "PBEsol+U single point, 4 runs (spin-polarised): from 9 s (8 atoms, 16 k-points) to 86 s (16 atoms, 8 k-points) on 4 vCPUs (AMD EPYC), summing to 2.4 min.", "PBEsol+U search for the lowest filling of the orbitals, 2 runs (spin-polarised, light settings): 3.4 min (8 atoms, 16 k-points) and 3.7 min (16 atoms, 8 k-points) on 4 vCPUs (AMD EPYC).", "B3LYP single point, with its SCF unconverged, 4 runs (spin-polarised): from 48 s (8 atoms, 108 k-points) to 5.3 min (16 atoms, 54 k-points) on 16 vCPUs (AMD EPYC), summing to 9.8 min.", "B3LYP relaxation, 2 runs: 8.5 min (8 atoms, 108 k-points, 10 steps) and 75 min (16 atoms, 54 k-points, spin-polarised, 11 steps) on 16 vCPUs (AMD EPYC).", "Together these used 46 vCPU-hours."]}}